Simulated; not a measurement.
{"material": "amorphous Si₀.₈Mg₀.₂O₁.₈ on GaN", "family": "amorphous insulators on GaN and silicon carbide", "design": {"channel": "GaN", "host": "Si", "guest": "Mg", "share": 0.2, "nitrogen": 0}, "what": "one periodic stack of amorphous Si₀.₈Mg₀.₂O₁.₈ and GaN(0001), with two interfaces", "formula": "Ga120Mg9H18N120O90Si36", "method": "Quenched from the melt with the learned potential PET-MAD, and partly relaxed in r²SCAN with the channel's inner planes held. The barriers use this stack's line-up, HSE06 edges for the channel, and dielectric-dependent PBE0 edges for the vibrating glass. The channel is two mirrored halves, whose backs are capped with hydrogen and face each other across a gap.", "check_against_measurements": {"summary": "Barriers for holes were compared with 18 photoemission values from three groups, mostly of simple oxides on GaN. A change of insulator within one group's values was 0.63 eV off, against 1.03 eV for predicting no change, but among the metal oxides alone it was hardly better than predicting no change. Barriers for electrons failed the same check (1.6 eV off, no better than no change), and oxynitrides, the interface's own dipole and the other properties are unchecked.", "properties": {"barrier for holes": {"bar": "missed, with an error in a change of 0.63 eV, where 0.5 was allowed and predicting no change gives 1.03", "least_change_taken_as_resolved": "0.65 eV"}}, "failed": {"barrier for electrons": "an error in a change of 1.63 eV, against a bar of 0.50 and 1.60 for predicting no change"}}, "known_limit": "Against 12 measured cases on GaN and SiC, ten of this method's conduction edges were within about 0.8 eV, as often high as low. MgO's was about 3 eV too low, and that of an oxide of Al and Ti 1.5 eV too high. So a change in the barrier for electrons between insulators was no better than predicting none.", "caveats": ["By our own rule, a cell is partly crystallised if its cations' strongest Bragg peak is over half a perfect crystal's. Glassy ones have 0.15 to 0.4 of it, and some lie between.", "The hybrid's gaps of these glasses can miss those of real films by about 2 eV either way. Silica's is 9.9 eV against a measured 8.9 (Afanas'ev and Stesmans, 2000), and MgO's barriers on GaN are 2.3 eV for holes and 0.1 for electrons, against a measured 1.2 and 2.8 (Supardan and colleagues, 2019)."], "against_photoemission": "This very pair wasn't compared. In the check's SiO₂ on GaN, the barrier for holes is within 0.1 eV of the median of 2 series of measurements (whose values span 1.2 eV). This design may miss by another amount.", "quench_ps": 13.8, "partly_crystallised": false, "strongest_bragg_peak_of_the_cations": 0.196, "barriers_ev": {"electrons": 2.932, "holes": 2.621}, "r2scan_gap_at_one_k_point_ev": 2.215, "largest_force_left_ev_angstrom": 0.087, "structure_from_learned_potential": {"lattice_angstrom": [[9.567, 5.524, 0.0], [-9.567, 5.524, 0.0], [0.0, 0.0, 47.49]], "sites_fractional": [["Ga", 0.0034, 0.5047, 0.5903], ["Ga", 0.1613, 0.831, 0.5922], ["Ga", 0.9999, 0.0036, 0.5914], ["Ga", 0.1677, 0.3358, 0.5911], ["Ga", 0.3352, 0.6691, 0.5908], ["Ga", 0.3328, 0.1664, 0.5914], ["Ga", 0.4955, 0.4969, 0.5898], ["Ga", 0.6674, 0.8365, 0.5891], ["Ga", 0.5085, 0.0035, 0.5923], ["Ga", 0.6697, 0.3392, 0.5894], ["Ga", 0.8324, 0.6708, 0.59], ["Ga", 0.8383, 0.1722, 0.5887], ["N", 0.1704, 0.6727, 0.5773], ["N", 0.3343, 0.9984, 0.5804], ["N", 0.1659, 0.1662, 0.5776], ["N", 0.3335, 0.5029, 0.5769], ["N", 0.5011, 0.8364, 0.5773], ["N", 0.4969, 0.3308, 0.5766], ["N", 0.6628, 0.6646, 0.577], ["N", 0.8361, 0.0034, 0.5763], ["N", 0.6694, 0.1708, 0.5771], ["N", 0.8384, 0.5078, 0.5768], ["N", 0.0002, 0.8366, 0.5774], ["N", 0.0063, 0.3414, 0.5764], ["Ga", 0.1673, 0.6677, 0.5363], ["Ga", 0.3335, 0.9996, 0.5373], ["Ga", 0.1663, 0.1665, 0.5365], ["Ga", 0.3332, 0.5004, 0.5361], ["Ga", 0.4998, 0.8337, 0.5362], ["Ga", 0.4992, 0.3328, 0.5359], ["Ga", 0.6659, 0.6659, 0.5359], ["Ga", 0.8344, 0.0005, 0.5357], ["Ga", 0.6668, 0.1669, 0.5361], ["Ga", 0.8344, 0.5013, 0.5359], ["Ga", 0.0003, 0.8339, 0.5363], ["Ga", 0.0017, 0.335, 0.5358], ["N", 0.0, 0.5, 0.5226], ["N", 0.1667, 0.8333, 0.5226], ["N", 0.0, 0.0, 0.5226], ["N", 0.1667, 0.3333, 0.5226], ["N", 0.3333, 0.6667, 0.5226], ["N", 0.3333, 0.1667, 0.5226], ["N", 0.5, 0.5, 0.5226], ["N", 0.6667, 0.8333, 0.5226], ["N", 0.5, 0.0, 0.5226], ["N", 0.6667, 0.3333, 0.5226], ["N", 0.8333, 0.6667, 0.5226], ["N", 0.8333, 0.1667, 0.5226], ["Ga", 0.0, 0.5, 0.4814], ["Ga", 0.1667, 0.8333, 0.4814], ["Ga", 0.0, 0.0, 0.4814], ["Ga", 0.1667, 0.3333, 0.4814], ["Ga", 0.3333, 0.6667, 0.4814], ["Ga", 0.3333, 0.1667, 0.4814], ["Ga", 0.5, 0.5, 0.4814], ["Ga", 0.6667, 0.8333, 0.4814], ["Ga", 0.5, 0.0, 0.4814], ["Ga", 0.6667, 0.3333, 0.4814], ["Ga", 0.8333, 0.6667, 0.4814], ["Ga", 0.8333, 0.1667, 0.4814], ["N", 0.1667, 0.6667, 0.468], ["N", 0.3333, 1.0, 0.468], ["N", 0.1667, 0.1667, 0.468], ["N", 0.3333, 0.5, 0.468], ["N", 0.5, 0.8333, 0.468], ["N", 0.5, 0.3333, 0.468], ["N", 0.6667, 0.6667, 0.468], ["N", 0.8333, 1.0, 0.468], ["N", 0.6667, 0.1667, 0.468], ["N", 0.8333, 0.5, 0.468], ["N", 0.0, 0.8333, 0.468], ["N", 1.0, 0.3333, 0.468], ["Ga", 0.1667, 0.6667, 0.4267], ["Ga", 0.3333, 1.0, 0.4267], ["Ga", 0.1667, 0.1667, 0.4267], ["Ga", 0.3333, 0.5, 0.4267], ["Ga", 0.5, 0.8333, 0.4267], ["Ga", 0.5, 0.3333, 0.4267], ["Ga", 0.6667, 0.6667, 0.4267], ["Ga", 0.8333, 1.0, 0.4267], ["Ga", 0.6667, 0.1667, 0.4267], ["Ga", 0.8333, 0.5, 0.4267], ["Ga", 0.0, 0.8333, 0.4267], ["Ga", 1.0, 0.3333, 0.4267], ["N", 0.0, 0.5, 0.4133], ["N", 0.1667, 0.8333, 0.4133], ["N", 0.0, 0.0, 0.4133], ["N", 0.1667, 0.3333, 0.4133], ["N", 0.3333, 0.6667, 0.4133], ["N", 0.3333, 0.1667, 0.4133], ["N", 0.5, 0.5, 0.4133], ["N", 0.6667, 0.8333, 0.4133], ["N", 0.5, 0.0, 0.4133], ["N", 0.6667, 0.3333, 0.4133], ["N", 0.8333, 0.6667, 0.4133], ["N", 0.8333, 0.1667, 0.4133], ["Ga", 0.0, 0.5, 0.3721], ["Ga", 0.1667, 0.8333, 0.3721], ["Ga", 0.0, 0.0, 0.3721], ["Ga", 0.1667, 0.3333, 0.3721], ["Ga", 0.3333, 0.6667, 0.3721], ["Ga", 0.3333, 0.1667, 0.3721], ["Ga", 0.5, 0.5, 0.3721], ["Ga", 0.6667, 0.8333, 0.3721], ["Ga", 0.5, 0.0, 0.3721], ["Ga", 0.6667, 0.3333, 0.3721], ["Ga", 0.8333, 0.6667, 0.3721], ["Ga", 0.8333, 0.1667, 0.3721], ["N", 0.1667, 0.6667, 0.3586], ["N", 0.3333, 1.0, 0.3586], ["N", 0.1667, 0.1667, 0.3586], ["N", 0.3333, 0.5, 0.3586], ["N", 0.5, 0.8333, 0.3586], ["N", 0.5, 0.3333, 0.3586], ["N", 0.6667, 0.6667, 0.3586], ["N", 0.8333, 1.0, 0.3586], ["N", 0.6667, 0.1667, 0.3586], ["N", 0.8333, 0.5, 0.3586], ["N", 0.0, 0.8333, 0.3586], ["N", 1.0, 0.3333, 0.3586], ["H", 0.3333, 1.0, 0.3371], ["H", 0.1667, 0.1667, 0.3371], ["H", 0.3333, 0.5, 0.3371], ["H", 0.5, 0.8333, 0.3371], ["H", 0.6667, 0.6667, 0.3371], ["H", 0.6667, 0.1667, 0.3371], ["H", 0.8333, 0.5, 0.3371], ["H", 0.0, 0.8333, 0.3371], ["H", 1.0, 0.3333, 0.3371], ["Ga", 0.0007, 0.5006, 0.0017], ["Ga", 0.1659, 0.8325, 0.0011], ["Ga", 0.0037, 0.0031, 0.001], ["Ga", 0.1698, 0.341, 0.0002], ["Ga", 0.3315, 0.6718, 0.9969], ["Ga", 0.3391, 0.1656, 0.9973], ["Ga", 0.4912, 0.4907, 0.9968], ["Ga", 0.6644, 0.8324, 0.0072], ["Ga", 0.5031, 0.0024, 0.001], ["Ga", 0.6713, 0.3342, 0.9981], ["Ga", 0.8275, 0.6582, 0.0009], ["Ga", 0.832, 0.1669, 0.0004], ["N", 0.1689, 0.6682, 0.014], ["N", 0.3346, 0.9993, 0.014], ["N", 0.1732, 0.1717, 0.0124], ["N", 0.336, 0.5084, 0.0127], ["N", 0.4978, 0.8321, 0.0139], ["N", 0.503, 0.3327, 0.0119], ["N", 0.6592, 0.6615, 0.0128], ["N", 0.8337, 1.0, 0.0138], ["N", 0.6689, 0.1683, 0.0148], ["N", 0.8328, 0.497, 0.0148], ["N", 0.9943, 0.8304, 0.013], ["N", 0.9991, 0.3313, 0.0138], ["Ga", 0.1678, 0.667, 0.0546], ["Ga", 0.3338, 0.0009, 0.0546], ["Ga", 0.1694, 0.1685, 0.054], ["Ga", 0.3346, 0.5022, 0.0538], ["Ga", 0.4972, 0.8328, 0.0552], ["Ga", 0.5007, 0.3328, 0.0533], ["Ga", 0.6649, 0.6635, 0.0549], ["Ga", 0.8348, 0.0019, 0.0555], ["Ga", 0.6671, 0.1677, 0.0549], ["Ga", 0.8326, 0.4982, 0.055], ["Ga", 0.9992, 0.8326, 0.0545], ["Ga", 0.0001, 0.3331, 0.0547], ["N", 0.0, 0.5, 0.0682], ["N", 0.1667, 0.8333, 0.0682], ["N", 0.0, 0.0, 0.0682], ["N", 0.1667, 0.3333, 0.0682], ["N", 0.3333, 0.6667, 0.0682], ["N", 0.3333, 0.1667, 0.0682], ["N", 0.5, 0.5, 0.0682], ["N", 0.6667, 0.8333, 0.0682], ["N", 0.5, 0.0, 0.0682], ["N", 0.6667, 0.3333, 0.0682], ["N", 0.8333, 0.6667, 0.0682], ["N", 0.8333, 0.1667, 0.0682], ["Ga", 0.0, 0.5, 0.1094], ["Ga", 0.1667, 0.8333, 0.1094], ["Ga", 0.0, 0.0, 0.1094], ["Ga", 0.1667, 0.3333, 0.1094], ["Ga", 0.3333, 0.6667, 0.1094], ["Ga", 0.3333, 0.1667, 0.1094], ["Ga", 0.5, 0.5, 0.1094], ["Ga", 0.6667, 0.8333, 0.1094], ["Ga", 0.5, 0.0, 0.1094], ["Ga", 0.6667, 0.3333, 0.1094], ["Ga", 0.8333, 0.6667, 0.1094], ["Ga", 0.8333, 0.1667, 0.1094], ["N", 0.1667, 0.6667, 0.1229], ["N", 0.3333, 1.0, 0.1229], ["N", 0.1667, 0.1667, 0.1229], ["N", 0.3333, 0.5, 0.1229], ["N", 0.5, 0.8333, 0.1229], ["N", 0.5, 0.3333, 0.1229], ["N", 0.6667, 0.6667, 0.1229], ["N", 0.8333, 1.0, 0.1229], ["N", 0.6667, 0.1667, 0.1229], ["N", 0.8333, 0.5, 0.1229], ["N", 0.0, 0.8333, 0.1229], ["N", 1.0, 0.3333, 0.1229], ["Ga", 0.1667, 0.6667, 0.1641], ["Ga", 0.3333, 1.0, 0.1641], ["Ga", 0.1667, 0.1667, 0.1641], ["Ga", 0.3333, 0.5, 0.1641], ["Ga", 0.5, 0.8333, 0.1641], ["Ga", 0.5, 0.3333, 0.1641], ["Ga", 0.6667, 0.6667, 0.1641], ["Ga", 0.8333, 1.0, 0.1641], ["Ga", 0.6667, 0.1667, 0.1641], ["Ga", 0.8333, 0.5, 0.1641], ["Ga", 0.0, 0.8333, 0.1641], ["Ga", 1.0, 0.3333, 0.1641], ["N", 0.0, 0.5, 0.1775], ["N", 0.1667, 0.8333, 0.1775], ["N", 0.0, 0.0, 0.1775], ["N", 0.1667, 0.3333, 0.1775], ["N", 0.3333, 0.6667, 0.1775], ["N", 0.3333, 0.1667, 0.1775], ["N", 0.5, 0.5, 0.1775], ["N", 0.6667, 0.8333, 0.1775], ["N", 0.5, 0.0, 0.1775], ["N", 0.6667, 0.3333, 0.1775], ["N", 0.8333, 0.6667, 0.1775], ["N", 0.8333, 0.1667, 0.1775], ["Ga", 0.0, 0.5, 0.2188], ["Ga", 0.1667, 0.8333, 0.2188], ["Ga", 0.0, 0.0, 0.2188], ["Ga", 0.1667, 0.3333, 0.2188], ["Ga", 0.3333, 0.6667, 0.2188], ["Ga", 0.3333, 0.1667, 0.2188], ["Ga", 0.5, 0.5, 0.2188], ["Ga", 0.6667, 0.8333, 0.2188], ["Ga", 0.5, 0.0, 0.2188], ["Ga", 0.6667, 0.3333, 0.2188], ["Ga", 0.8333, 0.6667, 0.2188], ["Ga", 0.8333, 0.1667, 0.2188], ["N", 0.1667, 0.6667, 0.2322], ["N", 0.3333, 1.0, 0.2322], ["N", 0.1667, 0.1667, 0.2322], ["N", 0.3333, 0.5, 0.2322], ["N", 0.5, 0.8333, 0.2322], ["N", 0.5, 0.3333, 0.2322], ["N", 0.6667, 0.6667, 0.2322], ["N", 0.8333, 1.0, 0.2322], ["N", 0.6667, 0.1667, 0.2322], ["N", 0.8333, 0.5, 0.2322], ["N", 0.0, 0.8333, 0.2322], ["N", 1.0, 0.3333, 0.2322], ["H", 0.3333, 1.0, 0.2537], ["H", 0.1667, 0.1667, 0.2537], ["H", 0.3333, 0.5, 0.2537], ["H", 0.5, 0.8333, 0.2537], ["H", 0.6667, 0.6667, 0.2537], ["H", 0.6667, 0.1667, 0.2537], ["H", 0.8333, 0.5, 0.2537], ["H", 0.0, 0.8333, 0.2537], ["H", 1.0, 0.3333, 0.2537], ["Si", 0.1525, 0.4083, 0.6915], ["Si", 0.5071, 0.3636, 0.8078], ["Mg", 0.2133, 0.1608, 0.8917], ["O", 0.4807, 0.4672, 0.722], ["O", 0.2936, 0.9765, 0.6875], ["O", 0.3431, 0.3207, 0.6758], ["O", 0.1934, 0.027, 0.8641], ["O", 0.6637, 0.4117, 0.8187], ["O", 0.8057, 0.3791, 0.7168], ["O", 0.1503, 0.9995, 0.922], ["O", 0.6542, 0.144, 0.916], ["O", 0.681, 0.3758, 0.6261], ["O", 0.4869, 0.9983, 0.7876], ["Mg", 0.0023, 0.231, 0.9382], ["Si", 0.828, 0.3134, 0.7464], ["Mg", 0.5423, 0.9845, 0.8892], ["Si", 0.4063, 0.616, 0.8899], ["O", 0.162, 0.8487, 0.9632], ["O", 0.2952, 0.5395, 0.6785], ["O", 0.1099, 0.7047, 0.7917], ["Si", 0.0256, 0.1644, 0.8332], ["O", 0.4478, 0.215, 0.7135], ["Si", 0.5707, 0.5225, 0.751], ["O", 0.436, 0.4382, 0.825], ["Si", 0.3137, 0.7588, 0.9287], ["O", 0.6862, 0.6061, 0.914], ["O", 0.502, 0.4078, 0.7755], ["O", 0.7986, 0.8272, 0.7276], ["Si", 0.7215, 0.8368, 0.756], ["O", 0.6005, 0.6754, 0.7617], ["O", 0.9115, 0.794, 0.9362], ["O", 0.1901, 0.2589, 0.9235], ["O", 0.4362, 0.1957, 0.809], ["O", 0.2719, 0.9467, 0.8191], ["Si", 0.671, 0.1504, 0.9502], ["Si", 0.8265, 0.848, 0.6407], ["Si", 0.3366, 0.3268, 0.6414], ["O", 0.9836, 0.9733, 0.6312], ["O", 0.9182, 0.0243, 0.9146], ["O", 0.5546, 0.0245, 0.6301], ["O", 0.7569, 0.3279, 0.8628], ["Si", 0.5871, 0.9867, 0.661], ["O", 0.4178, 0.4201, 0.9616], ["O", 0.7513, 0.5807, 0.9666], ["O", 0.9671, 0.0715, 0.7102], ["O", 0.8961, 0.2031, 0.6247], ["Si", 0.9055, 0.907, 0.7018], ["O", 0.9654, 0.3709, 0.9183], ["O", 0.6965, 0.8538, 0.6269], ["O", 0.6102, 0.4106, 0.6791], ["O", 0.5562, 0.0975, 0.68], ["Mg", 0.7404, 0.151, 0.844], ["Si", 0.1494, 0.959, 0.8349], ["O", 0.9879, 0.6899, 0.7424], ["O", 0.737, 0.5654, 0.8632], ["O", 0.8491, 0.9086, 0.7792], ["O", 0.1155, 0.8105, 0.6326], ["O", 0.7181, 0.5336, 0.7431], ["O", 0.0612, 0.4808, 0.7012], ["O", 0.481, 0.4636, 0.6293], ["O", 0.8907, 0.1593, 0.8213], ["O", 0.9274, 0.5423, 0.8331], ["Si", 0.7679, 0.4582, 0.8453], ["O", 0.8553, 0.6466, 0.7903], ["O", 0.3506, 0.7211, 0.959], ["O", 0.1681, 0.3101, 0.8335], ["O", 0.3191, 0.1726, 0.6316], ["O", 0.2046, 0.7103, 0.6702], ["O", 0.4836, 0.8273, 0.6721], ["Si", 0.9957, 0.9595, 0.9345], ["Si", 0.4355, 0.0675, 0.7043], ["Si", 0.8873, 0.2108, 0.6575], ["O", 0.1721, 0.3311, 0.719], ["O", 0.9418, 0.5972, 0.6746], ["Si", 0.0363, 0.1968, 0.7331], ["O", 0.7292, 0.0149, 0.8751], ["Si", 0.9101, 0.4504, 0.6905], ["O", 0.0047, 0.0386, 0.9633], ["O", 0.3491, 0.1237, 0.9598], ["O", 0.0714, 0.0525, 0.8144], ["O", 0.8224, 0.1623, 0.9608], ["Mg", 0.6376, 0.268, 0.6584], ["O", 0.0988, 0.9222, 0.7717], ["O", 0.6472, 0.9314, 0.7553], ["O", 0.4883, 0.0088, 0.7296], ["O", 0.7554, 0.0606, 0.6679], ["O", 0.3432, 0.921, 0.9235], ["O", 0.3572, 0.5293, 0.9188], ["O", 0.6867, 0.191, 0.7593], ["Si", 0.9802, 0.6743, 0.8125], ["O", 0.2458, 0.8302, 0.7415], ["O", 0.0355, 0.888, 0.6932], ["Si", 0.5718, 0.0258, 0.7584], ["Si", 0.4398, 0.0519, 0.8158], ["O", 0.0091, 0.5338, 0.9648], ["Si", 0.3383, 0.6873, 0.662], ["Mg", 0.1484, 0.8028, 0.7061], ["O", 0.0118, 0.8073, 0.8316], ["Si", 0.2914, 0.3982, 0.9411], ["O", 0.311, 0.5374, 0.8626], ["Mg", 0.6687, 0.5223, 0.6456], ["Si", 0.2594, 0.9792, 0.9434], ["O", 0.5323, 0.0537, 0.8426], ["Si", 0.8074, 0.6271, 0.9355], ["O", 0.0404, 0.2774, 0.6719], ["Mg", 0.7834, 0.3355, 0.9033], ["O", 0.0287, 0.536, 0.6284], ["O", 0.3443, 0.6742, 0.6289], ["O", 0.0748, 0.1424, 0.7616], ["O", 0.8046, 0.8457, 0.6742], ["O", 0.1652, 0.3864, 0.9626], ["Si", 0.8546, 0.9863, 0.882], ["O", 0.3506, 0.3255, 0.8741], ["O", 0.8126, 0.6976, 0.6296], ["Si", 0.1265, 0.7937, 0.7629], ["O", 0.6793, 0.2943, 0.9608], ["O", 0.8812, 0.4442, 0.7675], ["O", 0.5494, 0.0084, 0.9641], ["Si", 0.4721, 0.3571, 0.6983], ["Mg", 0.1643, 0.987, 0.6581], ["Si", 0.3191, 0.4011, 0.8497], ["O", 0.157, 0.6462, 0.9184], ["O", 0.5597, 0.6653, 0.8772], ["O", 0.9963, 0.0981, 0.8651], ["Si", 0.8558, 0.5741, 0.7606], ["O", 0.838, 0.3253, 0.6669], ["O", 0.2089, 0.3366, 0.6284], ["Si", 0.0176, 0.0022, 0.7805], ["O", 0.4157, 0.7667, 0.9008], ["O", 0.8229, 0.8273, 0.8775], ["Si", 0.0679, 0.6622, 0.6493], ["Si", 0.7024, 0.6646, 0.8822], ["O", 0.8788, 0.5428, 0.9202], ["O", 0.9298, 0.2513, 0.7413], ["Si", 0.013, 0.5223, 0.9318]]}, "structure_after_r2scan": {"lattice_angstrom": [[9.567, 5.524, 0.0], [-9.567, 5.524, 0.0], [0.0, 0.0, 47.49]], "sites_fractional": [["Ga", 0.0034, 0.5021, 0.5905], ["Ga", 0.1616, 0.8285, 0.5923], ["Ga", 0.9996, 0.0014, 0.5917], ["Ga", 0.1674, 0.3334, 0.5915], ["Ga", 0.3356, 0.6669, 0.5911], ["Ga", 0.3325, 0.1645, 0.5915], ["Ga", 0.4956, 0.4953, 0.5901], ["Ga", 0.6675, 0.8345, 0.5895], ["Ga", 0.5087, 0.0015, 0.5927], ["Ga", 0.6695, 0.3374, 0.5899], ["Ga", 0.8326, 0.6689, 0.5904], ["Ga", 0.8384, 0.1698, 0.5892], ["N", 0.1708, 0.6703, 0.5775], ["N", 0.3346, 0.9965, 0.5805], ["N", 0.1655, 0.164, 0.5778], ["N", 0.3333, 0.5008, 0.5771], ["N", 0.5014, 0.8346, 0.5775], ["N", 0.4968, 0.3293, 0.5767], ["N", 0.6631, 0.6629, 0.5772], ["N", 0.836, 0.0014, 0.5765], ["N", 0.6697, 0.1691, 0.5775], ["N", 0.8385, 0.506, 0.577], ["N", 0.0005, 0.8347, 0.5777], ["N", 0.0062, 0.339, 0.5766], ["Ga", 0.1674, 0.6675, 0.5365], ["Ga", 0.3335, 0.9995, 0.5374], ["Ga", 0.1662, 0.1664, 0.5366], ["Ga", 0.3331, 0.5002, 0.5363], ["Ga", 0.4999, 0.8336, 0.5364], ["Ga", 0.4992, 0.3327, 0.5361], ["Ga", 0.6659, 0.6658, 0.5361], ["Ga", 0.8344, 0.0005, 0.5359], ["Ga", 0.6669, 0.1669, 0.5364], ["Ga", 0.8345, 0.5013, 0.5361], ["Ga", 0.0002, 0.8338, 0.5365], ["Ga", 0.0017, 0.3349, 0.536], ["N", 0.0, 0.5, 0.5226], ["N", 0.1667, 0.8333, 0.5226], ["N", 0.0, 0.0, 0.5226], ["N", 0.1667, 0.3333, 0.5226], ["N", 0.3333, 0.6667, 0.5226], ["N", 0.3333, 0.1667, 0.5226], ["N", 0.5, 0.5, 0.5226], ["N", 0.6667, 0.8333, 0.5226], ["N", 0.5, 0.0, 0.5226], ["N", 0.6667, 0.3333, 0.5226], ["N", 0.8333, 0.6667, 0.5226], ["N", 0.8333, 0.1667, 0.5226], ["Ga", 0.0, 0.5, 0.4814], ["Ga", 0.1667, 0.8333, 0.4814], ["Ga", 0.0, 0.0, 0.4814], ["Ga", 0.1667, 0.3333, 0.4814], ["Ga", 0.3333, 0.6667, 0.4814], ["Ga", 0.3333, 0.1667, 0.4814], ["Ga", 0.5, 0.5, 0.4814], ["Ga", 0.6667, 0.8333, 0.4814], ["Ga", 0.5, 0.0, 0.4814], ["Ga", 0.6667, 0.3333, 0.4814], ["Ga", 0.8333, 0.6667, 0.4814], ["Ga", 0.8333, 0.1667, 0.4814], ["N", 0.1667, 0.6667, 0.468], ["N", 0.3333, 1.0, 0.468], ["N", 0.1667, 0.1667, 0.468], ["N", 0.3333, 0.5, 0.468], ["N", 0.5, 0.8333, 0.468], ["N", 0.5, 0.3333, 0.468], ["N", 0.6667, 0.6667, 0.468], ["N", 0.8333, 1.0, 0.468], ["N", 0.6667, 0.1667, 0.468], ["N", 0.8333, 0.5, 0.468], ["N", 0.0, 0.8333, 0.468], ["N", 1.0, 0.3333, 0.468], ["Ga", 0.1667, 0.6667, 0.4267], ["Ga", 0.3333, 1.0, 0.4267], ["Ga", 0.1667, 0.1667, 0.4267], ["Ga", 0.3333, 0.5, 0.4267], ["Ga", 0.5, 0.8333, 0.4267], ["Ga", 0.5, 0.3333, 0.4267], ["Ga", 0.6667, 0.6667, 0.4267], ["Ga", 0.8333, 1.0, 0.4267], ["Ga", 0.6667, 0.1667, 0.4267], ["Ga", 0.8333, 0.5, 0.4267], ["Ga", 0.0, 0.8333, 0.4267], ["Ga", 1.0, 0.3333, 0.4267], ["N", 0.0, 0.5, 0.4133], ["N", 0.1667, 0.8333, 0.4133], ["N", 0.0, 0.0, 0.4133], ["N", 0.1667, 0.3333, 0.4133], ["N", 0.3333, 0.6667, 0.4133], ["N", 0.3333, 0.1667, 0.4133], ["N", 0.5, 0.5, 0.4133], ["N", 0.6667, 0.8333, 0.4133], ["N", 0.5, 0.0, 0.4133], ["N", 0.6667, 0.3333, 0.4133], ["N", 0.8333, 0.6667, 0.4133], ["N", 0.8333, 0.1667, 0.4133], ["Ga", 0.0, 0.5, 0.3721], ["Ga", 0.1667, 0.8333, 0.3721], ["Ga", 0.0, 0.0, 0.3721], ["Ga", 0.1667, 0.3333, 0.3721], ["Ga", 0.3333, 0.6667, 0.3721], ["Ga", 0.3333, 0.1667, 0.3721], ["Ga", 0.5, 0.5, 0.3721], ["Ga", 0.6667, 0.8333, 0.3721], ["Ga", 0.5, 0.0, 0.3721], ["Ga", 0.6667, 0.3333, 0.3721], ["Ga", 0.8333, 0.6667, 0.3721], ["Ga", 0.8333, 0.1667, 0.3721], ["N", 0.1667, 0.6667, 0.3586], ["N", 0.3333, 1.0, 0.3586], ["N", 0.1667, 0.1667, 0.3586], ["N", 0.3333, 0.5, 0.3586], ["N", 0.5, 0.8333, 0.3586], ["N", 0.5, 0.3333, 0.3586], ["N", 0.6667, 0.6667, 0.3586], ["N", 0.8333, 1.0, 0.3586], ["N", 0.6667, 0.1667, 0.3586], ["N", 0.8333, 0.5, 0.3586], ["N", 0.0, 0.8333, 0.3586], ["N", 1.0, 0.3333, 0.3586], ["H", 0.3333, 1.0, 0.3371], ["H", 0.1667, 0.1667, 0.3371], ["H", 0.3333, 0.5, 0.3371], ["H", 0.5, 0.8333, 0.3371], ["H", 0.6667, 0.6667, 0.3371], ["H", 0.6667, 0.1667, 0.3371], ["H", 0.8333, 0.5, 0.3371], ["H", 0.0, 0.8333, 0.3371], ["H", 1.0, 0.3333, 0.3371], ["Ga", 0.9993, 0.4993, 0.0013], ["Ga", 0.1642, 0.8309, 0.001], ["Ga", 0.0019, 0.0015, 0.0008], ["Ga", 0.1683, 0.3395, 0.9999], ["Ga", 0.3302, 0.6704, 0.9969], ["Ga", 0.3372, 0.1633, 0.9971], ["Ga", 0.4893, 0.4886, 0.9966], ["Ga", 0.6632, 0.8313, 0.0065], ["Ga", 0.5019, 0.0007, 0.001], ["Ga", 0.6699, 0.3326, 0.9979], ["Ga", 0.8258, 0.6565, 0.0006], ["Ga", 0.8305, 0.1655, 0.0002], ["N", 0.1676, 0.6669, 0.0138], ["N", 0.3333, 0.9976, 0.0139], ["N", 0.1718, 0.1703, 0.0122], ["N", 0.3345, 0.5068, 0.0126], ["N", 0.4965, 0.8306, 0.0138], ["N", 0.5013, 0.3306, 0.0118], ["N", 0.6576, 0.6603, 0.0126], ["N", 0.8325, 0.9988, 0.0136], ["N", 0.6679, 0.1671, 0.0147], ["N", 0.8317, 0.4956, 0.0145], ["N", 0.9928, 0.8291, 0.0128], ["N", 0.9979, 0.3302, 0.0135], ["Ga", 0.1677, 0.6669, 0.0544], ["Ga", 0.3338, 0.0007, 0.0544], ["Ga", 0.1694, 0.1686, 0.0538], ["Ga", 0.3344, 0.5022, 0.0537], ["Ga", 0.497, 0.8327, 0.0551], ["Ga", 0.5006, 0.3326, 0.0532], ["Ga", 0.6648, 0.6634, 0.0547], ["Ga", 0.8347, 0.0019, 0.0553], ["Ga", 0.667, 0.1677, 0.0547], ["Ga", 0.8326, 0.4981, 0.0548], ["Ga", 0.9991, 0.8324, 0.0544], ["Ga", 1.0, 0.3331, 0.0545], ["N", 0.0, 0.5, 0.0682], ["N", 0.1667, 0.8333, 0.0682], ["N", 0.0, 0.0, 0.0682], ["N", 0.1667, 0.3333, 0.0682], ["N", 0.3333, 0.6667, 0.0682], ["N", 0.3333, 0.1667, 0.0682], ["N", 0.5, 0.5, 0.0682], ["N", 0.6667, 0.8333, 0.0682], ["N", 0.5, 0.0, 0.0682], ["N", 0.6667, 0.3333, 0.0682], ["N", 0.8333, 0.6667, 0.0682], ["N", 0.8333, 0.1667, 0.0682], ["Ga", 0.0, 0.5, 0.1094], ["Ga", 0.1667, 0.8333, 0.1094], ["Ga", 0.0, 0.0, 0.1094], ["Ga", 0.1667, 0.3333, 0.1094], ["Ga", 0.3333, 0.6667, 0.1094], ["Ga", 0.3333, 0.1667, 0.1094], ["Ga", 0.5, 0.5, 0.1094], ["Ga", 0.6667, 0.8333, 0.1094], ["Ga", 0.5, 0.0, 0.1094], ["Ga", 0.6667, 0.3333, 0.1094], ["Ga", 0.8333, 0.6667, 0.1094], ["Ga", 0.8333, 0.1667, 0.1094], ["N", 0.1667, 0.6667, 0.1229], ["N", 0.3333, 1.0, 0.1229], ["N", 0.1667, 0.1667, 0.1229], ["N", 0.3333, 0.5, 0.1229], ["N", 0.5, 0.8333, 0.1229], ["N", 0.5, 0.3333, 0.1229], ["N", 0.6667, 0.6667, 0.1229], ["N", 0.8333, 1.0, 0.1229], ["N", 0.6667, 0.1667, 0.1229], ["N", 0.8333, 0.5, 0.1229], ["N", 0.0, 0.8333, 0.1229], ["N", 1.0, 0.3333, 0.1229], ["Ga", 0.1667, 0.6667, 0.1641], ["Ga", 0.3333, 1.0, 0.1641], ["Ga", 0.1667, 0.1667, 0.1641], ["Ga", 0.3333, 0.5, 0.1641], ["Ga", 0.5, 0.8333, 0.1641], ["Ga", 0.5, 0.3333, 0.1641], ["Ga", 0.6667, 0.6667, 0.1641], ["Ga", 0.8333, 1.0, 0.1641], ["Ga", 0.6667, 0.1667, 0.1641], ["Ga", 0.8333, 0.5, 0.1641], ["Ga", 0.0, 0.8333, 0.1641], ["Ga", 1.0, 0.3333, 0.1641], ["N", 0.0, 0.5, 0.1775], ["N", 0.1667, 0.8333, 0.1775], ["N", 0.0, 0.0, 0.1775], ["N", 0.1667, 0.3333, 0.1775], ["N", 0.3333, 0.6667, 0.1775], ["N", 0.3333, 0.1667, 0.1775], ["N", 0.5, 0.5, 0.1775], ["N", 0.6667, 0.8333, 0.1775], ["N", 0.5, 0.0, 0.1775], ["N", 0.6667, 0.3333, 0.1775], ["N", 0.8333, 0.6667, 0.1775], ["N", 0.8333, 0.1667, 0.1775], ["Ga", 0.0, 0.5, 0.2188], ["Ga", 0.1667, 0.8333, 0.2188], ["Ga", 0.0, 0.0, 0.2188], ["Ga", 0.1667, 0.3333, 0.2188], ["Ga", 0.3333, 0.6667, 0.2188], ["Ga", 0.3333, 0.1667, 0.2188], ["Ga", 0.5, 0.5, 0.2188], ["Ga", 0.6667, 0.8333, 0.2188], ["Ga", 0.5, 0.0, 0.2188], ["Ga", 0.6667, 0.3333, 0.2188], ["Ga", 0.8333, 0.6667, 0.2188], ["Ga", 0.8333, 0.1667, 0.2188], ["N", 0.1667, 0.6667, 0.2322], ["N", 0.3333, 1.0, 0.2322], ["N", 0.1667, 0.1667, 0.2322], ["N", 0.3333, 0.5, 0.2322], ["N", 0.5, 0.8333, 0.2322], ["N", 0.5, 0.3333, 0.2322], ["N", 0.6667, 0.6667, 0.2322], ["N", 0.8333, 1.0, 0.2322], ["N", 0.6667, 0.1667, 0.2322], ["N", 0.8333, 0.5, 0.2322], ["N", 0.0, 0.8333, 0.2322], ["N", 1.0, 0.3333, 0.2322], ["H", 0.3333, 1.0, 0.2537], ["H", 0.1667, 0.1667, 0.2537], ["H", 0.3333, 0.5, 0.2537], ["H", 0.5, 0.8333, 0.2537], ["H", 0.6667, 0.6667, 0.2537], ["H", 0.6667, 0.1667, 0.2537], ["H", 0.8333, 0.5, 0.2537], ["H", 0.0, 0.8333, 0.2537], ["H", 1.0, 0.3333, 0.2537], ["Si", 0.1528, 0.4051, 0.692], ["Si", 0.5023, 0.36, 0.8078], ["Mg", 0.2108, 0.1583, 0.8914], ["O", 0.4781, 0.4636, 0.722], ["O", 0.2933, 0.9724, 0.6878], ["O", 0.3422, 0.3169, 0.676], ["O", 0.1899, 0.0236, 0.8641], ["O", 0.6591, 0.4081, 0.8185], ["O", 0.8055, 0.3762, 0.7168], ["O", 0.1473, 0.9969, 0.9217], ["O", 0.6502, 0.1408, 0.9159], ["O", 0.6802, 0.3732, 0.6266], ["O", 0.4845, 0.9958, 0.7879], ["Mg", 0.9992, 0.2279, 0.9377], ["Si", 0.8265, 0.3101, 0.7465], ["Mg", 0.5382, 0.9814, 0.8888], ["Si", 0.4015, 0.6118, 0.8896], ["O", 0.1583, 0.846, 0.9631], ["O", 0.2961, 0.536, 0.6789], ["O", 0.1062, 0.7004, 0.7919], ["Si", 0.0212, 0.1601, 0.833], ["O", 0.446, 0.2113, 0.7138], ["Si", 0.5678, 0.5189, 0.7511], ["O", 0.4314, 0.435, 0.8248], ["Si", 0.3098, 0.7553, 0.9286], ["O", 0.682, 0.6028, 0.9137], ["O", 0.4981, 0.4041, 0.7754], ["O", 0.7966, 0.8239, 0.7279], ["Si", 0.719, 0.8332, 0.7563], ["O", 0.5978, 0.6718, 0.7618], ["O", 0.9085, 0.7913, 0.9358], ["O", 0.1873, 0.2551, 0.9234], ["O", 0.4313, 0.1921, 0.809], ["O", 0.2682, 0.943, 0.8191], ["Si", 0.6678, 0.1474, 0.95], ["Si", 0.8262, 0.8452, 0.6411], ["Si", 0.3362, 0.3234, 0.6416], ["O", 0.9832, 0.9705, 0.6316], ["O", 0.9143, 0.0207, 0.9143], ["O", 0.5542, 0.0216, 0.6306], ["O", 0.7517, 0.3235, 0.8626], ["Si", 0.587, 0.9837, 0.6615], ["O", 0.4152, 0.4181, 0.9614], ["O", 0.7492, 0.5793, 0.9663], ["O", 0.9659, 0.0683, 0.7106], ["O", 0.8963, 0.1998, 0.6252], ["Si", 0.9041, 0.9038, 0.7022], ["O", 0.9614, 0.3675, 0.918], ["O", 0.6962, 0.8509, 0.6274], ["O", 0.6093, 0.4074, 0.6795], ["O", 0.5557, 0.0942, 0.6804], ["Mg", 0.7357, 0.1465, 0.8436], ["Si", 0.1456, 0.9548, 0.835], ["O", 0.9851, 0.6863, 0.7425], ["O", 0.7324, 0.5612, 0.863], ["O", 0.8462, 0.9044, 0.7796], ["O", 0.1179, 0.807, 0.6328], ["O", 0.715, 0.5297, 0.7432], ["O", 0.0615, 0.4777, 0.7015], ["O", 0.4806, 0.4607, 0.6296], ["O", 0.8862, 0.154, 0.821], ["O", 0.9228, 0.5378, 0.833], ["Si", 0.7632, 0.4541, 0.8451], ["O", 0.852, 0.6428, 0.7903], ["O", 0.3473, 0.7182, 0.9588], ["O", 0.1635, 0.3058, 0.8334], ["O", 0.3187, 0.1696, 0.6317], ["O", 0.2054, 0.7064, 0.6704], ["O", 0.4843, 0.8239, 0.6726], ["Si", 0.9926, 0.9566, 0.9342], ["Si", 0.4346, 0.0639, 0.7047], ["Si", 0.8876, 0.2077, 0.6579], ["O", 0.1717, 0.3278, 0.7195], ["O", 0.9432, 0.5943, 0.6747], ["Si", 0.0351, 0.1938, 0.7334], ["O", 0.7252, 0.0114, 0.875], ["Si", 0.9109, 0.4476, 0.6908], ["O", 0.0014, 0.0353, 0.963], ["O", 0.3458, 0.1201, 0.9598], ["O", 0.0676, 0.0481, 0.8146], ["O", 0.8193, 0.1595, 0.9606], ["Mg", 0.6377, 0.2652, 0.6589], ["O", 0.0958, 0.918, 0.7719], ["O", 0.6451, 0.928, 0.7557], ["O", 0.487, 0.0055, 0.7299], ["O", 0.7554, 0.0579, 0.6685], ["O", 0.3392, 0.9175, 0.9233], ["O", 0.3533, 0.5257, 0.9186], ["O", 0.6853, 0.1881, 0.7595], ["Si", 0.9766, 0.6702, 0.8126], ["O", 0.2436, 0.8265, 0.7419], ["O", 0.0337, 0.8841, 0.6936], ["Si", 0.5702, 0.0229, 0.7588], ["Si", 0.4358, 0.0489, 0.8159], ["O", 0.0058, 0.531, 0.9644], ["Si", 0.3393, 0.6838, 0.6623], ["Mg", 0.1471, 0.7991, 0.7064], ["O", 0.0081, 0.8031, 0.8317], ["Si", 0.2884, 0.3949, 0.9409], ["O", 0.3053, 0.5332, 0.8625], ["Mg", 0.668, 0.5199, 0.6461], ["Si", 0.2558, 0.976, 0.9432], ["O", 0.5276, 0.0516, 0.8428], ["Si", 0.804, 0.6245, 0.9351], ["O", 0.0407, 0.274, 0.6724], ["Mg", 0.7792, 0.3319, 0.9029], ["O", 0.0294, 0.5323, 0.6286], ["O", 0.3453, 0.6711, 0.6292], ["O", 0.0724, 0.1387, 0.762], ["O", 0.8037, 0.8428, 0.6745], ["O", 0.1622, 0.3832, 0.9623], ["Si", 0.8501, 0.982, 0.8818], ["O", 0.3477, 0.3235, 0.874], ["O", 0.8123, 0.6949, 0.63], ["Si", 0.1235, 0.7897, 0.7631], ["O", 0.6762, 0.2915, 0.9606], ["O", 0.8792, 0.441, 0.7676], ["O", 0.5464, 0.0059, 0.9641], ["Si", 0.4707, 0.3534, 0.6986], ["Mg", 0.1641, 0.983, 0.6584], ["Si", 0.3146, 0.3978, 0.8495], ["O", 0.1532, 0.6428, 0.9182], ["O", 0.5548, 0.6609, 0.8769], ["O", 0.9917, 0.094, 0.8649], ["Si", 0.853, 0.5705, 0.7607], ["O", 0.8386, 0.3226, 0.6672], ["O", 0.2085, 0.3336, 0.6287], ["Si", 0.0147, 0.9979, 0.7807], ["O", 0.4116, 0.7626, 0.9007], ["O", 0.8182, 0.8231, 0.8772], ["Si", 0.0692, 0.6585, 0.6494], ["Si", 0.6977, 0.6605, 0.8819], ["O", 0.8749, 0.5396, 0.9199], ["O", 0.9286, 0.2482, 0.7415], ["Si", 0.009, 0.519, 0.9315]]}, "definitions": "The barrier for holes is the channel's valence edge less the insulator's, and that for electrons is the insulator's conduction edge less the channel's. By our own rule, the glass's valence edge passes over one filled level for every 20 anions, which in oxides usually puts it 0.2 to 0.7 eV under the highest, and with nitrogen can put it further. Its conduction edge passes over up to as many empty levels that are spread over fewer than ten atoms.", "run_times": ["r²SCAN and HSE06 on the channel's crystal (4 atoms): 11 s on 16 vCPUs (Intel Xeon).", "melt, quench and vibrations of the glass with PET-MAD, 6 runs (112 atoms): 4,597 to 8,632 s each on 4 vCPUs (AMD EPYC).", "r²SCAN relaxation of the glass in the DFT code, 6 runs (112 atoms): 106 to 1,488 s each on 16 vCPUs (AMD EPYC, Intel Xeon).", "levels of the glass in the DFT code, once with HSE06 and twice with dielectric-dependent PBE0, 6 runs (112 atoms): 199 to 477 s each on 16 vCPUs (AMD EPYC, Intel Xeon).", "melt and quench of the insulator on the channel with PET-MAD, 10 runs (303 atoms): 813 to 2,478 s each on 16 vCPUs (AMD EPYC, Intel Xeon).", "r²SCAN relaxation of the stack in the DFT code, 10 runs (393 atoms): 374 to 812 s each on 16 vCPUs (AMD EPYC, Intel Xeon)."]}